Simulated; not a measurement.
{"film": "amorphous In–W oxide (In:W = 5:1)", "defect": "a proton", "series": "Protons in whole cells of amorphous oxides, from film to film", "method": "Plane-wave PAW DFT in our DFT code, at the one k-point (¼, ¼, ¼) and at the film's own fixed lattice. r²SCAN found the structures, with the middle of a smooth cutoff at 330 eV in the searches and then at 540 eV. HSE06, DD-PBE0 and HISS are single points at those structures, at 510 eV. DD-PBE0 has 1/ε∞ = 0.258 of exact exchange, by the film's calculated ε∞, and HISS is a double range-separated hybrid. An even number of electrons was relaxed without spin, and then tested for a lower magnetic state in r²SCAN, but in the hybrids' single points only where W has about a fifth or more of r²SCAN's highest filled level. \"HSE06, relaxed\" has each structure converged again in HSE06. The search alone was at the k-point (½, ½, ½). A site is named by the metals about its O in the perfect film. The proton was relaxed from three starts on every O, and from more on the lower ones, with no anneal of the film. The hydride was relaxed in holes throughout the cell, and again about the lowest. No search was made for single electrons on one or two W ions, which r²SCAN may not hold. A minimum or a hop wasn't kept if its atoms that move over 0.5 Å are 20 or more, and form a chain across the cell, and so join their own images. A glass can relax for good when it's disturbed. So at low or limiting minima the defect was undone and the film relaxed, and any gain of over 0.05 eV was added back there, and at each minimum that is nearer to that film than to the first. That test can miss a gain, so a low site may still owe some of its depth to one. It can also find a gain that a form hadn't taken, which puts that form too high. At −1, H was also searched throughout the cell as a hydroxyl beside two electrons that metals trap, mostly by drawing two metals together as the O between them made way, or by making room for a lone pair on any Sn, Sb or Ge. That search was at (¼, ¼, ¼), and passed over any form whose undoing left the glass itself lower. Each such form has its own correction for images. It had no hops, so how fast it arises is unknown. The table's energies are r²SCAN single points at 540 eV on the search's structures. An O's lowest minimum may also be one that the search for hops came upon, and the low sites were searched hardest. The cell's lowest were relaxed again at 540 eV. A formation energy has the Fermi level at the same method's conduction edge, with the atoms at rest, counts O from ½O₂ and H from ½H₂, and has Kumagai and Oba's correction for a charge's images, as the mean over the cell's converged structures at that charge. The level is the Fermi level at which the lowest forms that were found at the two charges tie, wherever they lie in the cell. It's counted from that edge, so one in the gap is negative. Lengths, charges and harmonic wavenumbers are r²SCAN's. A metal counts as bonded to O and to H within 2.65 and 2.45 Å for In and 2.55 and 2.25 Å for W. A bond to O is broken or made if it passes that by 0.15 Å on both sides.", "film's_making": "The film is modelled by 6 cubic and periodic cells of 165 atoms, with no surface and no hydrogen of their own. They're fully oxidised (In at +3, W at +6), so no cation dopes them, and they have no carriers. A learned potential cooled each from a melt, at 30 K/ps from 1,900 to 700 K, at no pressure. Its cations began mixed at random, and cells so small can't show whether they would separate. r²SCAN relaxed the cells to zero pressure, though a cube keeps a shear stress, mostly of 1 to 2 GPa, and aged them: it put a vacancy (neutral, and +2) or a proton at each O, or a hydride beside each metal atom, relaxed, undid that and relaxed again, and kept forms that were over 0.04 eV lower with no O–O or metal–metal bond. A wider search can still find lower ones. A sputtered or ALD film isn't made so, and its structure may differ.", "known_errors": "The following tests are of the same methods in amorphous In–Ga–Zn oxides, and not in this film. In six cells of different compositions, r²SCAN's search for the proton went on with more starts at every O and about 70% more hops, which lowered the lowest site in one, by 0.06 eV. An anneal by a learned potential, of 32 ps at up to 900 K, then led to a deeper site in two, by 0.12 and 0.18 eV (9 and 15% of the long-range barrier), or in all six, by up to 0.5, if changes that span the cell count. None of those cells was of lowered density. Some of a site's depth in a hybrid may be a gain of the film's that r²SCAN lacks. The remaining tests were of defects at single sites in such films. Forms in five compositions were relaxed again in cells eight times as large, in r²SCAN at the lower cutoff and with no new search. Some bare vacancies then gave their electrons to the band, and fell by 0.4 to 1.5 eV (30% of r²SCAN's gap or more), so the small cell can hold forms that a film wouldn't. They were all three neutral ones whose filled level lay within 0.3 eV of the conduction edge, three of 13 from there to 0.7, and seven of nine at +1 within 0.6, but none of 13 deeper forms. With electrons kept at the defect, 39 levels moved by 0.05 eV (root mean square; 4% of that gap), and 81 formation energies by 0.06, but 20 others, in which more than five atoms move over 0.5 Å, by 0.18 (15%). At the same structures, 16 r²SCAN levels differed in VASP by 0.04 eV, and 40 formation energies by 0.07 (root mean squares; 3 and 5% of the gap). From each method's conduction edge, 29 levels lay on average 0.57 eV higher in r²SCAN than in the RPA with G₀W₀'s edge, and 0.40 higher in HSE06 (19 and 14% of G₀W₀'s gap). DD-PBE0's and HISS's differed from the RPA's by 2 and 5% of it (root mean squares), though their gaps are 17% wider. Those tests were made before the hydroxyl was searched at −1. With about twice the starts its energy stayed within 0.05 eV at 17 of 24 sites, fell at six, by up to 0.3 eV (about 25% of r²SCAN's gap), and rose at one, by 0.4. A site then also starts from the whole cell's other minima, which lowered about one in eight, by a median of 0.3 eV and up to 1.2. Others may be missed by as much. In cells eight times as large, 20 forms with two electrons trapped beside one H were relaxed again too. Five of the nine whose filled level lay over r²SCAN's conduction edge or within 0.3 eV of it gave them to the band, but none of 11 deeper ones. With their electrons kept, their levels moved by 0.05 eV (root mean square; 3% of r²SCAN's gap). With the hydroxyl, 13 r²SCAN levels differed in VASP by 0.02 eV (2% of the gap), and 11 lay on average 0.57 eV over the RPA's, HSE06's 0.36 over, DD-PBE0's 0.04 under and HISS's 0.06 over (19, 12, 1 and 2% of G₀W₀'s gap). The correction for images puts its whole charge at the H, which by a model of two point charges lowers its level by about 0.02 eV.", "lab_check": "Nothing that this method gives for defects in this film has been checked against measurements. Against six measured amorphous oxides with Sn or Mg, HSE06's gaps were on average 31% too narrow, and HISS's and DD-PBE0's 12 and 15% off (root mean squares). What follows is of the same method in oxides of In, Ga and Zn alone. We found no measured thermodynamic level or formation energy of this defect in an amorphous film, so those and their trends with composition are unchecked. r²SCAN and HSE06 make H a shallow donor in crystalline ZnO, In₂O₃ and β-Ga₂O₃, as H or muonium is observed to be, while DD-PBE0 and HISS put its (+1/−1) level 0.3 eV under β-Ga₂O₃'s conduction edge. In dense amorphous InGaZnO₄ each method makes the lowest H⁺ stabler than the lowest H⁻ up to the conduction edge, in all eight cells, and in HSE06 no neutral atom was stable at any of 58 sites, as measured carriers and muons imply. A hydroxyl beside two trapped electrons, which was searched after that check, is stabler than the cell's lowest H⁺ at the edge in one of them in DD-PBE0 and HISS, and in none in r²SCAN or HSE06. With no bar set, H⁻'s filled level there (at the 50 or so sites where it stood out from the valence band) was on average 27% shallower in HSE06 than a measured state that grows with H but may be OH's, and 3 to 6% deeper in HISS and DD-PBE0. Five of hydrogen's harmonic wavenumbers in crystalline ZnO and In₂O₃ were 5.3% from measured ones in r²SCAN (root mean square, with the stretches' anharmonicity taken out), which just misses our bar of 5%. HSE06's gap of amorphous InGaZnO₄ is 21% under measured ones, and DD-PBE0's and HISS's are 8 to 9% over.", "cell": {"name": "cell 6", "atoms": "In50 W10 O105", "side_Å": 13.17, "film's_density_g/cm³": 6.73, "defects_per_cm³": "4e+20"}, "table_in_r²SCAN": {"columns": "the O and its metals; and at its lowest minimum, H's distances to that O and to the next in Å, the furthest move of an atom of the film in Å, and the energy. Energies are in eV, over the table's lowest.", "rows": ["60 In4 0.997 1.64 1.0 1.14", "61 In2W 1.004 1.78 0.7 0.90", "62 InW 0.985 2.16 0.4 1.25", "63 InW 1.022 1.51 0.9 0.73", "64 In4 0.991 1.76 0.7 1.36", "65 In3 0.978 1.97 0.2 0.45", "66 In3 0.974 2.30 0.3 0.58", "67 In4 0.981 2.11 0.9 1.29", "68 In2W 0.974 2.14 0.4 0.68", "69 In4 0.983 1.74 1.1 0.55", "70 In4 1.015 1.50 0.7 0.70", "71 InW 1.016 1.70 0.4 1.19", "72 In3 0.979 2.03 0.3 0.48", "73 In2W 0.973 2.11 0.6 1.50", "74 InW 1.006 1.52 0.2 0.73", "76 InW2 0.972 2.27 0.5 1.05", "77 In3 0.975 1.86 0.5 0.31", "78 In3 0.984 1.87 0.6 0.68", "79 In4 1.000 1.59 0.5 0.53", "80 In3 0.995 1.57 0.3 0.37", "81 In2W 1.010 1.60 1.4 0.90", "82 In3 0.979 1.89 0.9 0.00", "83 In2W 1.004 1.61 1.3 0.85", "84 In4 0.985 1.89 0.3 0.55", "85 In3 0.979 2.03 0.3 0.66", "86 In4 1.008 1.60 0.8 1.03", "87 In3 1.000 1.83 0.5 0.83", "88 In4 0.986 1.71 1.0 0.97", "89 In3 0.966 2.68 0.2 0.46", "90 In2W 0.977 2.09 0.4 1.23", "91 In4 0.976 2.25 0.5 1.11", "92 In3 0.970 2.42 0.2 0.59", "93 In3 0.975 2.05 0.8 1.01", "94 In3W 0.990 1.72 1.0 0.89", "95 In2W 1.013 1.55 0.4 0.53", "96 In3 0.985 1.94 0.6 0.86", "97 In4 0.974 2.40 0.7 1.08", "98 In4 1.001 1.62 0.7 1.60", "99 In4 0.987 1.89 0.7 0.64", "100 In4 0.978 1.96 0.3 1.34", "101 In2W 1.007 1.65 0.9 0.50", "102 In2W 0.976 2.14 0.9 0.68", "103 InW 0.969 1.95 0.6 1.50", "104 In3 0.976 2.03 0.8 0.37", "105 In4 0.981 2.14 0.8 0.85", "106 In2W 0.978 1.77 1.6 0.93", "107 InW 1.009 1.59 0.3 0.43", "108 InW 0.977 2.15 0.5 1.01", "109 In4 0.977 2.06 0.6 1.21", "110 In3 0.984 1.91 0.1 0.30", "111 In4 0.969 2.11 0.8 1.39", "112 In3 0.996 1.59 0.4 0.65", "113 In4 0.990 1.66 0.4 0.67", "114 In3 0.988 1.78 1.9 0.35", "115 InW 0.999 1.67 0.7 1.30", "116 In2W 0.978 1.78 0.5 0.16", "117 In2W 0.965 2.24 1.0 0.69", "118 InW 1.036 1.36 0.4 1.00", "119 In2W 1.031 1.42 0.6 1.25", "120 InW 0.974 2.14 0.3 1.38", "121 W 0.997 1.67 0.3 1.00", "123 In3 0.998 1.69 0.9 0.45", "124 In4 0.976 2.29 0.3 1.05", "125 In2W 0.976 2.06 0.2 0.72", "126 In4 0.977 1.89 1.6 0.46", "127 In2W 0.973 2.21 0.7 0.51", "128 In4 1.009 1.72 0.8 1.06", "129 In4 1.020 1.54 1.3 0.45", "130 In2W 0.970 2.34 0.6 0.98", "131 In2W 1.002 1.67 0.3 0.99", "132 In2W 0.977 2.06 0.3 1.21", "133 In4 0.998 1.66 0.7 1.03", "134 In2W 1.005 1.67 1.1 0.72", "135 In4 0.985 1.84 0.8 1.49", "136 In2W 0.970 2.36 0.2 1.02", "137 In3 0.979 2.20 0.4 0.75", "138 In4 0.995 1.78 0.6 0.84", "139 In4 0.968 2.37 0.6 1.16", "140 InW 0.971 2.30 0.2 0.71", "141 InW 1.006 1.59 0.3 0.89", "142 In2W 0.990 1.60 1.1 0.86", "143 In3 1.010 1.59 0.3 0.41", "144 InW2 0.994 1.96 0.3 1.22", "145 In3 0.977 2.04 0.8 0.53", "146 In4 0.972 1.84 0.7 0.95", "147 InW 0.967 2.36 0.4 1.25", "148 In2W 0.973 2.15 0.9 1.02", "149 In2W 0.978 2.16 0.7 0.98", "150 In2W 0.972 2.16 0.2 0.52", "151 InW 0.994 1.78 0.3 0.45", "152 In4 0.969 1.96 0.9 0.57", "153 In3 0.990 1.77 0.9 0.53", "154 In2W 1.048 1.51 0.7 0.82", "155 In3W 1.016 1.60 0.7 1.22", "156 In4 1.008 1.56 0.4 0.65", "157 In2W 0.990 1.76 0.2 0.81", "158 In3W 0.978 2.11 0.9 1.30", "159 In3 1.001 1.70 0.2 1.08", "160 In2W 0.976 2.19 0.3 0.73", "161 In3 0.964 2.37 0.9 0.46", "162 In3 0.972 2.52 1.0 0.47", "163 InW 0.985 1.77 0.3 1.51", "164 InW2 0.973 2.52 1.4 1.17"], "mean_eV": 0.85, "standard_deviation_eV": 0.34, "mean_by_metals_eV": {"In3": "0.54 at 25 sites", "In2W": "0.84 at 27 sites", "In4": "0.96 at 29 sites", "InW": "1.02 at 15 sites", "In3W": "1.14 at 3 sites", "InW2": "1.14 at 3 sites"}}, "O_on_which_no_minimum_was_kept": {"InW": 2}, "cell's_gap_eV": {"r²SCAN": 1.83, "HSE06": 2.83, "DD-PBE0": 3.62, "HISS": 3.72, "HSE06, relaxed": 2.87}, "lowest_at_charge_+1": [{"site": "O 82 (In3)", "its_metals_in_the_perfect_film_(and_how_many_O_each_has)": "In at 2.06 Å (5 O), In at 2.13 Å (6 O), In at 2.17 Å (6 O)", "hydrogen_is": "a hydroxyl", "hydrogen": [{"nearest_O_Å": 0.979, "next_O_Å": 1.89, "between_those_O_Å": 2.83, "nearest_O's_metals": "In at 2.20 Å (5 O), In at 2.22 Å (6 O), In at 2.48 Å (6 O)", "Bader_charge_e": 0.61}], "H's_wavenumbers_cm⁻¹": [3493, 978, 876], "film's_change": {"furthest_move": "O by 0.94 Å", "move_over_0.5_Å": "1 O", "bonds_broken": "1 In–O", "bonds_made": "1 In–O"}, "atoms_within_3.5_Å_xyz": "H 0.00 0.00 0.00; O 0.05 -0.77 0.60; O 0.26 1.74 -0.68; In 2.20 -1.24 0.71; O -1.30 -1.25 -1.94; In -0.41 -0.04 2.64; In -0.37 -2.76 -0.83; O 0.94 1.65 2.23; O -2.39 1.28 -1.23; O 1.68 -2.30 -1.05; O 2.98 0.58 0.13; In 1.91 2.36 0.48; W -1.05 2.27 -1.79; O -1.75 1.57 2.25; In -3.05 -0.86 -0.87", "formation_energy_eV": {"r²SCAN": -1.1, "HSE06": -1.03, "DD-PBE0": -0.69, "HISS": -0.83, "HSE06, relaxed": -0.98}}, {"site": "O 82 (In3)", "its_metals_in_the_perfect_film_(and_how_many_O_each_has)": "In at 2.06 Å (5 O), In at 2.13 Å (6 O), In at 2.17 Å (6 O)", "hydrogen_is": "a hydroxyl", "hydrogen": [{"nearest_O_Å": 0.982, "next_O_Å": 1.87, "between_those_O_Å": 2.82, "nearest_O's_metals": "In at 2.17 Å (5 O), In at 2.24 Å (6 O), In at 2.45 Å (6 O)", "Bader_charge_e": 0.62}], "H's_wavenumbers_cm⁻¹": [3441, 1003, 899], "film's_change": {"furthest_move": "O by 0.24 Å"}, "atoms_within_3.5_Å_xyz": "H 0.00 0.00 0.00; O 0.05 -0.78 0.59; O 0.27 1.71 -0.70; In 2.18 -1.17 0.79; O -1.32 -1.27 -1.95; In -0.45 -0.07 2.65; O 0.93 1.60 2.19; In -0.41 -2.75 -0.79; O -2.38 1.25 -1.20; O 1.70 -2.19 -1.11; W -1.06 2.24 -1.79; O 3.00 0.56 0.01; In 1.91 2.35 0.46; O -1.76 1.55 2.23; In -3.05 -0.87 -0.85", "formation_energy_eV": {"r²SCAN": -0.98, "HSE06": -0.86, "DD-PBE0": -0.52, "HISS": -0.6, "HSE06, relaxed": -0.81}}], "lowest_H⁻_at_charge_−1,_from_184_starts": [{"hydrogen_is": "H on metal", "hydrogen": [{"nearest_O_Å": 2.49, "its_metals": "In at 1.78 Å (4 O), In at 2.23 Å (5 O)", "Bader_charge_e": -0.46}], "H's_wavenumbers_cm⁻¹": [1667, 753, 712], "film's_change": {"furthest_move": "O by 1.05 Å", "move_over_0.5_Å": "2 O and 1 In", "bonds_broken": "3 In–O", "bonds_made": "4 In–O"}, "atoms_within_3.5_Å_xyz": "H 0.00 0.00 0.00; In 1.07 -0.53 1.32; In -2.06 0.85 0.09; O -1.89 -0.58 -1.52; O -0.65 2.04 -1.40; In -1.36 -2.22 -0.19; O -2.10 -0.91 1.25; In -0.22 0.27 -2.62; O 1.80 1.59 1.19; O 1.26 -1.22 -2.07; O 0.62 -2.63 0.55; O -1.07 2.10 1.61; In 0.50 3.08 0.19; O 0.34 -0.34 3.22; O 3.04 -0.96 0.68", "formation_energy_eV": {"r²SCAN": 0.47, "HSE06": 0.42, "DD-PBE0": 0.06, "HISS": 0.13, "HSE06, relaxed": 0.39}}, {"hydrogen_is": "H on metal", "hydrogen": [{"nearest_O_Å": 2.41, "its_metals": "In at 1.71 Å (4 O)", "Bader_charge_e": -0.31}], "H's_wavenumbers_cm⁻¹": [1806, 683, 437], "film's_change": {"furthest_move": "O by 0.51 Å", "move_over_0.5_Å": "1 O"}, "atoms_within_3.5_Å_xyz": "H 0.00 0.00 0.00; In -0.80 1.48 0.29; O 1.06 -1.73 1.30; O -0.20 2.00 -1.86; O -1.88 -0.12 -2.01; O 2.32 0.44 -1.54; O 0.11 1.50 2.44; In 1.72 -0.11 2.49; O -2.02 -0.65 2.21; In 1.06 -2.99 -0.36; W 1.51 1.92 -2.24; In -0.74 -2.26 2.34; O -2.83 1.79 0.62", "formation_energy_eV": {"r²SCAN": 0.57, "HSE06": 0.45, "DD-PBE0": 0.09, "HISS": 0.11, "HSE06, relaxed": 0.41}}], "level_(+1/−1)_with_H⁻_alone_at_−1,_from_the_conduction_edge_eV": {"r²SCAN": 0.78, "HSE06": 0.73, "DD-PBE0": 0.38, "HISS": 0.47, "HSE06, relaxed": 0.69}, "methods_agree_on_its_sign": true, "lowest_hydroxyls_beside_two_trapped_electrons_at_charge_−1,_from_283_starts": [{"hydrogen_is": "a hydroxyl", "hydrogen": [{"nearest_O_Å": 0.994, "next_O_Å": 1.74, "between_those_O_Å": 2.66, "nearest_O's_metals": "In at 2.23 Å (5 O), W at 2.31 Å (5 O)", "Bader_charge_e": 0.6}], "trapped_electrons": {"of_the_highest_filled_level": "In with 3 O has 43% (and gains 1.00 e), W with 5 O has 4% (and gains 0.03 e)", "closest_of_those_metals": "In–W at 3.26 Å, against 3.21 in the perfect film"}, "H's_wavenumbers_cm⁻¹": [3134, 1252, 926], "film's_change": {"furthest_move": "In by 3.63 Å", "move_over_0.5_Å": "3 In, 9 O and 1 W", "bonds_broken": "9 In–O", "bonds_made": "10 In–O"}, "atoms_within_3.5_Å_xyz": "H 0.00 0.00 0.00; O -0.43 -0.71 0.55; O 1.21 0.57 -1.11; O 0.64 1.52 1.39; In 1.94 -1.37 -0.73; In -2.08 -1.06 -0.91; W 0.25 0.12 2.60; In 2.60 1.56 0.33; In 0.30 0.78 -2.98; O -1.35 -0.44 -2.79; O -3.10 0.70 -0.44; O -1.17 2.64 -1.41; O 3.11 -0.42 0.73; O 1.36 -1.26 2.85; In -0.13 3.37 0.42; O 1.04 -2.36 -2.33", "formation_energy_eV": {"r²SCAN": -0.26, "HSE06": -0.24, "DD-PBE0": -0.57, "HISS": -0.11, "HSE06, relaxed": -0.34}, "notes": ["The film doesn't go back once this form is undone, but in r²SCAN stays 0.44 eV over where it began, which could hide a gain of its own."]}, {"hydrogen_is": "a hydroxyl", "hydrogen": [{"nearest_O_Å": 0.98, "next_O_Å": 1.85, "between_those_O_Å": 2.82, "nearest_O's_metals": "In at 2.17 Å (5 O), In at 2.30 Å (5 O)", "Bader_charge_e": 0.61}], "trapped_electrons": {"of_the_highest_filled_level": "In with 3 O has 30% (and gains 0.84 e), In with 5 O has 9% (and gains 0.22 e)", "closest_of_those_metals": "In–In at 3.18 Å, against 3.46 in the perfect film"}, "H's_wavenumbers_cm⁻¹": [3454, 969, 900], "film's_change": {"furthest_move": "O by 1.86 Å", "move_over_0.5_Å": "2 O", "bonds_broken": "2 In–O", "bonds_made": "1 In–O"}, "atoms_within_3.5_Å_xyz": "H 0.00 0.00 0.00; O -0.65 -0.71 -0.17; O 0.96 1.47 0.58; O -0.48 1.81 -1.60; In -0.93 -1.79 1.69; In 0.36 -2.53 -1.16; W -0.05 2.90 0.06; In -2.30 0.85 -1.62; O 1.90 -0.40 -2.41; O -1.72 2.64 0.66; O -0.88 -0.28 3.19", "formation_energy_eV": {"r²SCAN": -0.03, "HSE06": -0.15, "DD-PBE0": -0.49, "HISS": -0.29, "HSE06, relaxed": -0.21}}, {"hydrogen_is": "a hydroxyl", "hydrogen": [{"nearest_O_Å": 0.972, "next_O_Å": 2.04, "between_those_O_Å": 2.72, "nearest_O's_metals": "W at 1.90 Å (6 O)", "Bader_charge_e": 0.62}], "trapped_electrons": {"of_the_highest_filled_level": "In with 2 O has 45% (and gains 1.04 e)"}, "H's_wavenumbers_cm⁻¹": [3613, 840, 643], "film's_change": {"furthest_move": "In by 3.62 Å", "move_over_0.5_Å": "2 In and 4 O", "bonds_broken": "8 In–O", "bonds_made": "6 In–O"}, "atoms_within_3.5_Å_xyz": "H 0.00 0.00 0.00; O 0.46 -0.83 -0.21; O -0.17 0.82 1.86; W -0.44 -2.45 -0.64; O -1.59 -2.05 0.78; O 2.73 0.40 0.10; In 1.86 0.30 2.04; O -1.24 -1.12 -2.26; In -1.07 -0.91 2.66; O -1.04 1.93 -2.10; O 0.77 0.29 -3.22; In 0.98 2.84 -1.49; O 0.89 -1.49 3.02; W -1.01 0.64 -3.27", "formation_energy_eV": {"r²SCAN": -0.03, "HSE06": -0.06, "DD-PBE0": -0.39, "HISS": 0.02, "HSE06, relaxed": -0.27}, "notes": ["Converging it again in HSE06 moved an atom by 1.5 Å, to another structure, whose energy is the one given.", "The film doesn't go back once this form is undone, but in r²SCAN stays 1.12 eV over where it began, which could hide a gain of its own."]}], "that_level_with_the_lower_of_H⁻_and_a_hydroxyl_beside_two_trapped_electrons_eV": {"r²SCAN": 0.42, "HSE06": 0.39, "DD-PBE0": 0.06, "HISS": 0.27, "HSE06, relaxed": 0.32}, "methods_agree_on_that_one's_sign": true, "notes": ["The defect was undone at 31 minima of charge +1, and the film gained under 0.05 eV at each."], "run_times": ["rough r²SCAN relaxations of a search, in our DFT code, 161 runs (165 to 166 atoms): 100 to 2,703 s each on 4 vCPUs (AMD EPYC, Intel Xeon).", "r²SCAN single points at the search's sites, with the search for lower states, in our DFT code, 5 runs (166 atoms): 51 to 149 s each on one H100.", "r²SCAN relaxation and single point, in our DFT code, 11 runs (165 to 166 atoms): 363 to 755 s each on 8 vCPUs (AMD EPYC, Intel Xeon).", "single points in HSE06, DD-PBE0, HISS, with the search for lower states, in our DFT code, 23 runs (165 to 166 atoms): 47 to 100 s each on one H100.", "HSE06 relaxation and single point, in our DFT code, 9 runs (165 to 166 atoms): 25 to 42 s each on one H100.", "single points in r²SCAN, HSE06, DD-PBE0, HISS, with the search for lower states, in our DFT code (165 atoms): 149 s on one H100.", "single points in HSE06, with the search for lower states, in our DFT code (165 atoms): 46 s on one H100.", "the whole cell's rough r²SCAN force constants, by finite differences, in our DFT code, 17 runs (166 atoms): 135 to 200 s each on one H100.", "r²SCAN saddle search and single point, in our DFT code, 14 runs (166 atoms): 282 to 1,432 s each on 8 vCPUs (AMD EPYC, Intel Xeon).", "HSE06 saddle search and single point, in our DFT code, 13 runs (166 atoms): 37 to 55 s each on one H100.", "the molecule H₂ in each method, in our DFT code (2 atoms): 44 s on one H200.", "r²SCAN force constants by finite differences, in our DFT code, 8 runs (166 atoms): 275 to 1,224 s each on 8 vCPUs (AMD EPYC, Intel Xeon)."]}